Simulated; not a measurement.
{"property": "the formation energy and dipole of a step, from a vicinal face", "crystal": "TiN, in the rock salt structure", "terrace": "N-ended (111)", "step": "the B step (close-packed, with a triangular microfacet)", "vicinal_face": "(553)", "PBEsol_sizes_ang": {"terraces' width": 11.17, "step's period": 2.98, "step's height": 2.43}, "series": ["The B step (close-packed, with a triangular microfacet) on N-ended TiN(111), by the terraces' width", "The B step (close-packed, with a triangular microfacet) between N-ended (111) terraces, on the (553) faces of rock salt crystals, by the crystal"], "method": "Plane-wave PAW DFT in VASP 6.6.1, in r²SCAN+rVV10, PBEsol, RPBE and LDA, with the datasets N and Ti_pv (made for PBE), a cutoff of 500 eV and 0.3 eV of first-order Methfessel–Paxton smearing, from which the energies are extrapolated to none. In rVV10, b is 11.95. PBEsol relaxed the atoms, keeping their symmetry, until no force passed 0.007 eV/Å, with rough real-space projectors and 24 k-points in the whole zone. Each method's energy is a single point on that structure, stretched to the method's own bulk lattice, on 115 k-points in PBEsol and as dense a mesh in the others. Each slab's energy includes a small correction for the truncation of its Ewald sum. The runs have no spin. There is no spin–orbit, zero-point or thermal term. No reconstruction was tried, though some real faces and edges have one.", "definitions": "A vicinal face is a regular staircase of terraces and steps, each one layer high. The step's energy is the face's energy less that of its terraces, for each period or length of step, so it includes the steps' interaction at this spacing. The terraces' part is read from a straight line through the energies of relaxed flat slabs of 3 to 11 layers, whose single points have 1369 k-points, at as many Ti atoms for the area projected on the terrace. That fit, and the mean that gives the terrace's work function, weight the thicker slabs more. The edge can end at different rows of atoms, and 2 such endings are given, from the lowest in PBEsol up. Each is the one that lacks fewest neighbours for its composition, of those in which each of the layer's planes ends in a whole row. Compositions that are off by 1.5 atoms or more in each period weren't tried, nor edges with a singly bonded atom. No edge with partly filled rows or swapped atoms was tried. An edge with more or less N has an energy that depends on the chemical potentials. It's given midway between the limits that the pure elements set at 0 K (with N as N₂ gas), and at each limit, though other compounds may narrow that range. This terrace's planes have each element in turn, and a layer is one of each. Its surface energy is given at the midway potentials too, where its other ending may be the lower. The dipole is the fall in the work function from the flat terrace's, times the face's area for each period of step and the vacuum's permittivity, and is positive with its positive end outward. Each slab was cut from the bulk crystal with a centre of inversion, so that its two faces are alike, and no atom is held. Lengths are in Å, and atoms are listed from the outermost in. Neighbours are those within 2.53 Å as cut. An atom's move and the mean change in its distances to them are from the slab as cut. Its d centre is the mean energy of its filled d states, relative to the Fermi level.", "known_errors": "This method missed our check against 13 measured step energies, some of which are free energies at high temperature. r²SCAN+rVV10's median error was 17% (PBEsol 11%, LDA 14%, RPBE 41%), within our mark of 20%, but only 61% of clearly different pairs came in the right order, where we asked for 80%. Its eight values on Cu, Ag, Pt and Pb were all within 20%, and two on TiN(100) within 31%. On Nb(110) it was five times the measured value, whose surface probably held oxygen. Its dipoles were 28% under the measured one on Cu(111), and 76% under on Pt(111). In PBEsol tests, steps' energies on Cu(111), Cu(100), Ru(0001), Mo(110) and Ir(111) stayed within ±1.5% in slabs 16 to 24 Å thick. Al's were up to 17% higher at 18 Å than at 24 Å with a denser k-mesh and wider smearing, and their dipoles were up to 3.5 times as large, or of the other sign. From 24 to 36 Å, four of Al's then stayed within ±3%, though their dipoles still moved by 10 to 28%. One on Ir(110) varied by ±9% from 18 to 30 Å, one on Pb(100) by ±10% from 18 to 24 Å, and one on Pb(111) by ±13% from 18 to 36 Å. On wide terraces of Cu and Ag, a k-mesh 1.7 times as dense each way moved them by 1 to 3%. Relaxing in each method moved those on Cu, Ru, Mo and TiN(100) by at most 0.5%. None of 13 steps found a lower structure when shaken in a cell twice as long.", "endings": [{"ending": "the first, in which the atom with fewest neighbours is N, with 3, and each period has 0.67 fewer N atoms than the crystal and its terraces would have", "step_energy_meV_per_period": {"r²SCAN+rVV10": -283, "PBEsol": -675, "RPBE": -539, "LDA": -722}, "step_energy_meV_per_ang": {"r²SCAN+rVV10": -94.7, "PBEsol": -226.8, "RPBE": -178.1, "LDA": -244.0}, "agreement": "The methods agree on its sign, and their range is 79% of their mean.", "step_energy_at_the_Ti-rich_limit_meV_per_period": {"r²SCAN+rVV10": -1647, "PBEsol": -1971, "RPBE": -1562, "LDA": -2174}, "step_energy_at_the_N-rich_limit_meV_per_period": {"r²SCAN+rVV10": 1080, "PBEsol": 620, "RPBE": 484, "LDA": 731}, "changes_in_PBEsol's_energy_per_period_in_numerical_checks": {"a slab about 13 Å thick in place of 18": "-8 meV (1%)", "a k-mesh about 1.25 times as coarse each way": "+2 meV (0%)", "the two flat slabs of the nearest thicknesses in place of the line through all": "-5 meV (1%)"}, "trial_with_spin": "In r²SCAN+rVV10, on the relaxation's k-mesh and begun with 1 μB on each transition-metal atom, the thinner slab kept no moment over 0.05 μB.", "vicinal_face's_surface_energy_J_per_m2": {"r²SCAN+rVV10": 3.33, "PBEsol": 3.443, "RPBE": 2.63, "LDA": 3.767}, "vicinal_face's_work_function_eV": {"r²SCAN+rVV10": 5.34, "PBEsol": 5.32, "RPBE": 5.12, "LDA": 5.61}, "step_dipole_debye_per_period": {"r²SCAN+rVV10": 1.695, "PBEsol": 1.547, "RPBE": 1.583, "LDA": 1.518}, "change_in_PBEsol's_dipole_on_the_thinner_slab": "-0.028 debye (2%)", "in_PBEsol": {"missing_neighbours_per_period_beyond_the_terraces'": 0.0, "fall_in_the_step's_energy_by_relaxation_meV_per_period": -1525, "slab": {"face": "(553)", "atoms": {"N": 34, "Ti": 31}, "thickness_in_the_terrace's_layers": 7.2, "cell_ang": [[2.978, 0.0, 0.0], [1.489, 11.436, 0.0], [0.0, 0.0, 30.1]], "upper_face's_atoms_that_lack_neighbours": ["N at 2.98 1.84 23.90; 3 neighbours; moved by +0.00 +0.28 -0.19; bonds -8.6%", "N at 2.98 10.58 23.40; 3 neighbours; moved by +0.00 +0.12 -0.15; bonds -9.7%", "Ti at 2.98 3.49 23.01; 4 neighbours; moved by +0.00 +0.00 -0.26; bonds -6.8%; d centre -3.43 eV", "N at 1.49 8.00 22.85; 3 neighbours; moved by +0.00 +0.05 -0.15; bonds -9.5%", "N at 2.98 5.37 22.30; 4 neighbours; moved by +0.00 -0.05 -0.15; bonds -4.1%"]}}}, {"ending": "the second, in which the atom with fewest neighbours is N, with 2, and each period has 0.33 more N atoms than the crystal and its terraces would have", "step_energy_meV_per_period": {"r²SCAN+rVV10": 2198, "PBEsol": 2255, "RPBE": 1886, "LDA": 2367}, "step_energy_meV_per_ang": {"r²SCAN+rVV10": 734.2, "PBEsol": 757.5, "RPBE": 623.1, "LDA": 800.4}, "agreement": "The methods agree on its sign, and their range is 22% of their mean.", "step_energy_at_the_Ti-rich_limit_meV_per_period": {"r²SCAN+rVV10": 2880, "PBEsol": 2903, "RPBE": 2397, "LDA": 3093}, "step_energy_at_the_N-rich_limit_meV_per_period": {"r²SCAN+rVV10": 1517, "PBEsol": 1608, "RPBE": 1375, "LDA": 1641}, "changes_in_PBEsol's_energy_per_period_in_numerical_checks": {"a slab about 13 Å thick in place of 18": "-9 meV (0%)", "a k-mesh about 1.25 times as coarse each way": "-1 meV (0%)", "the two flat slabs of the nearest thicknesses in place of the line through all": "-6 meV (0%)"}, "trial_with_spin": "In r²SCAN+rVV10, on the relaxation's k-mesh and begun with 1 μB on each transition-metal atom, the thinner slab kept up to 0.31 μB on an atom, and changed in energy by -38 meV for each period of step, with its terrace and all that lies beneath.", "vicinal_face's_surface_energy_J_per_m2": {"r²SCAN+rVV10": 4.485, "PBEsol": 4.822, "RPBE": 3.735, "LDA": 5.241}, "vicinal_face's_work_function_eV": {"PBEsol": 7.2, "RPBE": 7.01, "LDA": 7.46}, "step_dipole_debye_per_period": {"PBEsol": -0.148, "RPBE": -0.184, "LDA": -0.134}, "left_out": "That work function and the dipole aren't given in r²SCAN+rVV10, where the runs met their tolerance on the energy before the densities had settled enough for those.", "change_in_PBEsol's_dipole_on_the_thinner_slab": "-0.026 debye (18%)", "in_PBEsol": {"missing_neighbours_per_period_beyond_the_terraces'": 2.0, "fall_in_the_step's_energy_by_relaxation_meV_per_period": 176, "slab": {"face": "(553)", "atoms": {"N": 35, "Ti": 30}, "thickness_in_the_terrace's_layers": 6.9, "cell_ang": [[2.978, 0.0, 0.0], [1.489, 11.436, 0.0], [0.0, 0.0, 30.6]], "upper_face's_atoms_that_lack_neighbours": ["N at 0.74 3.17 24.64; 2 neighbours; moved by +0.00 +0.36 +0.02; bonds -14.5%", "N at 2.23 0.63 23.87; 3 neighbours; moved by +0.00 +0.34 -0.20; bonds -9.2%", "N at 2.23 9.42 23.33; 3 neighbours; moved by +0.00 +0.22 -0.19; bonds -9.5%", "N at 3.72 6.81 22.79; 3 neighbours; moved by +0.00 +0.12 -0.18; bonds -9.6%", "N at 2.23 4.18 22.23; 4 neighbours; moved by +0.00 +0.01 -0.19; bonds -4.9%"]}}}], "terrace's_surface_energy_J_per_m2": {"r²SCAN+rVV10": 3.543, "PBEsol": 3.849, "RPBE": 2.943, "LDA": 4.207}, "terrace's_work_function_eV": {"r²SCAN+rVV10": 7.19, "PBEsol": 7.03, "RPBE": 6.82, "LDA": 7.31}, "crystal's_formation_energy_eV_per_formula_unit": {"r²SCAN+rVV10": -4.09, "PBEsol": -3.89, "RPBE": -3.07, "LDA": -4.36}, "bulk_lattices_ang": {"r²SCAN+rVV10": {"a": 4.235}, "PBEsol": {"a": 4.211}, "RPBE": {"a": 4.28}, "LDA": {"a": 4.181}}, "doubts": ["Some of these results are doubtful; see the notes after them."], "notes_on_the_results": {"doubts": ["Of the first ending: The single points leave forces of up to 0.36 eV/Å in r²SCAN+rVV10 and 0.36 eV/Å in RPBE, so relaxing further in those methods would change the energy more than usual.", "Of the second ending: The single points leave forces of up to 0.51 eV/Å in r²SCAN+rVV10 and 0.69 eV/Å in RPBE, so relaxing further in those methods would change the energy more than usual. In r²SCAN+rVV10, spin lowers the thinner slab by 38 meV for each period of step, so that method's values, which are without spin, aren't of its lowest state. The other methods weren't tried with spin. A distance between neighbours changes by 29% as the (553) slab relaxes, so its energy may include a rearrangement that the flat slabs can't make.", "The energy is negative in r²SCAN+rVV10, PBEsol, RPBE and LDA, by which the unreconstructed terrace may be unstable against forming steps."]}, "run_times": ["r²SCAN+rVV10 fit of a bulk lattice, in VASP, 2 runs (2 atoms): 189 to 1,588 s each on 16 vCPUs (AMD EPYC).", "PBEsol fit of a bulk lattice, in VASP, 2 runs (2 atoms): 48 to 453 s each on 16 vCPUs (AMD EPYC).", "RPBE fit of a bulk lattice, in VASP, 2 runs (2 atoms): 60 to 341 s each on 16 vCPUs (AMD EPYC).", "LDA fit of a bulk lattice, in VASP, 2 runs (2 atoms): 68 to 409 s each on 16 vCPUs (AMD EPYC).", "PBEsol relaxation of a slab, in VASP, 4 runs (47 to 65 atoms): 255 to 3,321 s each on 32 vCPUs (AMD EPYC, Intel Xeon).", "r²SCAN+rVV10 single point of a slab, in VASP, 5 runs (47 to 65 atoms): 509 to 5,762 s each on 32 vCPUs (AMD EPYC).", "PBEsol relaxation of a slab, in VASP, 9 runs (7 to 23 atoms): 176 to 2,213 s each on 16 vCPUs (AMD EPYC, Intel Xeon).", "r²SCAN+rVV10 single point of a slab, in VASP, 10 runs (7 to 23 atoms): 245 to 2,651 s each on 16 vCPUs (AMD EPYC).", "r²SCAN+rVV10 fit of a bond length, in VASP (2 atoms): 509 s on 16 vCPUs (AMD EPYC).", "PBEsol single point of a slab, in VASP, 6 runs (47 to 65 atoms): 1,367 to 3,014 s each on 32 vCPUs (AMD EPYC).", "PBEsol single point of a slab, in VASP, 10 runs (7 to 23 atoms): 128 to 1,113 s each on 16 vCPUs (AMD EPYC, Intel Xeon).", "PBEsol fit of a bond length, in VASP (2 atoms): 61 s on 16 vCPUs (AMD EPYC).", "RPBE single point of a slab, in VASP, 2 runs (65 atoms): 3,352 to 4,596 s each on 32 vCPUs (AMD EPYC).", "RPBE single point of a slab, in VASP, 13 runs (7 to 23 atoms): 121 to 1,559 s each on 16 vCPUs (AMD EPYC, Intel Xeon).", "RPBE fit of a bond length, in VASP (2 atoms): 78 s on 16 vCPUs (AMD EPYC).", "LDA single point of a slab, in VASP, 2 runs (65 atoms): 3,475 to 4,205 s each on 32 vCPUs (AMD EPYC).", "LDA single point of a slab, in VASP, 10 runs (7 to 23 atoms): 123 to 1,494 s each on 16 vCPUs (AMD EPYC).", "LDA fit of a bond length, in VASP (2 atoms): 56 s on 16 vCPUs (AMD EPYC).", "PBEsol relaxation of a slab, in VASP, which ended unfinished, 2 runs (47 to 65 atoms): 3,505 to 7,319 s each on 32 vCPUs (AMD EPYC, Intel Xeon)."]}